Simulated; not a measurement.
{"formula": "La3ZnAlS7", "space_group": "P6_3", "property": "piezoelectric response", "method": {"name": "r²SCAN, from the Berry phases and stresses of strained cells, the Born charges and the vibrations at Γ, at 0 K", "program": "dft", "known_error": "In our tests of r²SCAN on three crystals like wurtzite, d₃₃ was 2 to 20% from the measured one, and a soft crystal's coefficients, or those whose electrons' and atoms' parts largely cancel, can be much further off."}, "notes": ["The coefficients are the independent ones of one domain, in Voigt's notation, with x along a and y in the plane of a and b. e is for a held strain, and d for a free crystal. Both change sign in the inverted crystal.", "The remaining notes are on the crystal's structure and ground state.", "A crystal with this formula and space group has been made, but this one began from another, predicted structure, and needn't have the same arrangement of atoms.", "The gap in r²SCAN is typically 20 to 30% too narrow, by our tests."], "structure": {"cell": {"a": 10.273, "c": 6.124}, "sites": [["La", "6c", 0.1381, 0.3753, 0], ["Zn", "2a", 0, 0, 0.0659], ["Al", "2b", "1/3", "2/3", 0.419], ["S", "2b", "1/3", "2/3", 0.7825], ["S", "6c", 0.0931, 0.2487, 0.5348], ["S", "6c", 0.1036, 0.5829, 0.2726]], "relaxed_in": "r²SCAN", "starting_structure": "a calculated one from the Alexandria database"}, "values": {"largest_longitudinal_e_C_per_m2": 1.23, "largest_longitudinal_d_pC_per_N": 42.9, "largest_shear_d_pC_per_N": 45.8, "size_of_hydrostatic_d_pC_per_N": 12.0, "largest_longitudinal_g_mV_m_per_N": 211, "largest_thickness_coupling_k2_percent": 14.4, "largest_shear_thickness_coupling_k2_percent": 15.6, "largest_clamped_film_e31f_C_per_m2": 1.16, "largest_harvesting_figure_GPa": 7.9, "e_C_per_m2": {"e14": 0.0, "e15": 0.14, "e31": 0.22, "e33": -1.23}, "d_pC_per_N": {"d14": -0.1, "d15": 4.2, "d31": 15.5, "d33": -42.9}, "elastic_constants_GPa": {"C11": 112, "C12": 34.8, "C13": 47.7, "C33": 63.1, "C44": 32.8}}, "ground_state": {"method": "r²SCAN", "program": "dft", "energy_above_hull_meV_per_atom": 7, "magnetic_order": "none"}, "notes_on_the_results": {"notes": ["The longitudinal e is largest in size along c, at −1.23 C/m². Of that, −0.16 comes from the electrons with the atoms held, and −1.07 from the atoms' shifts, to which the vibration at 133 cm⁻¹ (84% S, by kinetic energy) gives −0.68.", "A plate's most nearly longitudinal thickness vibration has a coupling k² of up to 14.4%, with the plate's normal along c. Along it, the static permittivity with the cell held is 16.2, and the stiffness against stretching is 63 GPa. A shear thickness vibration's k² is up to 15.6%, with the normal along any direction 32° from c. Its motion is along (x, y, z) = (0.73, 0.00, −0.68) if the normal lies between x and z, with an e of 0.70 C/m² in size and a stiffness at zero field of 18.7 GPa. The static permittivity along that normal is 15.8.", "In a film that its substrate holds in the plane, the transverse coefficient e₃₁,f, which is the charge on its faces for a stretch in the plane, is up to 1.16 C/m² in size, with the film's normal along any direction 15° from c. With that normal, e₃₁,f is +1.16 C/m² for a stretch along (x, y, z) = (0.00, 1.00, 0.00) if the normal lies between x and z, against +0.93 for one across that. Of the +1.16, +0.17 comes from the electrons with the atoms held, and +0.99 from the atoms' shifts, to which the vibration at 45 cm⁻¹ (53% Zn, 34% La and 12% S, by kinetic energy) gives +0.61. The harvesting figure e₃₁,f²/ε is up to 7.9 GPa, with the normal along any direction 11° from c, where the film's relative permittivity is 19.2.", "In size, the largest longitudinal d is 42.9 pC/N, along c. The largest voltage coefficient g of a plate with electrodes on its faces, which is d over the free crystal's permittivity, both along its normal, is 211 mV m/N, along c. The largest shear coefficient of any cut is 45.8 pC/N in size, with the field along any direction 35° from c, and the shear in a plane that contains the field. The hydrostatic coefficient, which is the polarisation that an equal pressure on all sides gives, is 12.0 pC/N in size. For a field along the polar axis, in whichever sense gives the larger result, the least of the three principal strain coefficients is −15.5 pC/N."]}, "run_times": {"this_property": ["r²SCAN DFPT Γ-point phonons, permittivity and Born charges with their ground state (24 atoms, 45 k-points, further k-points of its own for the field's response): 2.9 min on 16 vCPUs (Intel Xeon).", "r²SCAN single point with Berry-phase polarisation, 3 runs (24 atoms, 36 k-points): 35 to 37 s each on 4 vCPUs (Intel Xeon), summing to 1.8 min.", "r²SCAN single point with Berry-phase polarisation, 2 runs (24 atoms, 36 k-points): 27 to 28 s each on 16 vCPUs (Intel Xeon).", "Together these used 69 vCPU-minutes."]}}